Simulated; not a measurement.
{"formula": "Sc5Ge3", "space_group": "P6_3/mcm", "property": "shifts of the vibrations at Γ with pressure", "method": {"name": "harmonic modes at Γ, from force constants by perturbation theory in r²SCAN, in cells with 2% less and more volume, with the shape and atoms relaxed", "program": "The DFT code, with our own scripts for the modes and their slopes", "known_error": "In our only test on a metal, Sb, the slope was nearly twice the measured one, while in 14 insulators without moments, half of 62 measured slopes, all under 10 cm⁻¹ per GPa, were met within 0.4."}, "notes": ["A Grüneisen parameter is −d ln ν/d ln V, and a slope is that times the frequency over the bulk modulus, both at zero pressure and 0 K.", "In our tests, two codes' Grüneisen parameters differed by up to 0.15 for lines above 170 cm⁻¹, and mostly by up to 0.4 for those from 90 to 150, and none under 90 was compared. For a line near 90 cm⁻¹ that pressure softens fast, they were −5.9 and −4.4.", "The k-points can move a metal's low modes far: in our tests a denser mesh raised one by half in one metal, and made a large imaginary one real in another."], "caution": "Some of these results are doubtful; see the notes after them.", "structure": {"cell": {"a": 7.936, "c": 5.902}, "sites": [["Sc", "4d", "1/3", "2/3", 0], ["Sc", "6g", 0.2412, 0, 0.25], ["Ge", "6g", 0.607, 0, 0.25]], "relaxed_in": "r²SCAN", "starting_structure": "a calculated one from the Materials Project"}, "values": {"highest_mode_slope_cm-1_per_GPa": 5.0, "highest_mode_gruneisen_parameter": 1.44, "least_gruneisen_parameter_of_modes_from_50_cm-1": 0.2, "modes": [{"frequency_cm-1": 65, "symmetry": "E1g", "allowed_in": "Raman", "gruneisen_parameter": 0.2, "slope_cm-1_per_GPa": 0.1, "kinetic_energy_and_motion": "Ge 58%, Sc 42%"}, {"frequency_cm-1": 119, "symmetry": "E2u", "allowed_in": "neither Raman nor infrared", "gruneisen_parameter": 1.6, "slope_cm-1_per_GPa": 2.1, "kinetic_energy_and_motion": "Ge 95%"}, {"frequency_cm-1": 130, "symmetry": "E2g", "allowed_in": "Raman", "gruneisen_parameter": 0.9, "slope_cm-1_per_GPa": 1.3, "kinetic_energy_and_motion": "Ge 65%, Sc 35%"}, {"frequency_cm-1": 131, "symmetry": "A2u", "allowed_in": "infrared", "gruneisen_parameter": 1.9, "slope_cm-1_per_GPa": 2.8, "kinetic_energy_and_motion": "Sc 70%, Ge 30%; stretches Sc–Ge"}, {"frequency_cm-1": 133, "symmetry": "E1g", "allowed_in": "Raman", "gruneisen_parameter": 1.5, "slope_cm-1_per_GPa": 2.2, "kinetic_energy_and_motion": "Sc 90%"}, {"frequency_cm-1": 145, "symmetry": "B2g", "allowed_in": "neither Raman nor infrared", "gruneisen_parameter": 1.3, "slope_cm-1_per_GPa": 2.1, "kinetic_energy_and_motion": "Ge 100%"}, {"frequency_cm-1": 149, "symmetry": "E2g", "allowed_in": "Raman", "gruneisen_parameter": 1.4, "slope_cm-1_per_GPa": 2.3, "kinetic_energy_and_motion": "Sc 86%"}, {"frequency_cm-1": 157, "symmetry": "A2g", "allowed_in": "neither Raman nor infrared", "gruneisen_parameter": 1.1, "slope_cm-1_per_GPa": 2.0, "kinetic_energy_and_motion": "Ge 78%, Sc 22%"}, {"frequency_cm-1": 158, "symmetry": "B1u", "allowed_in": "neither Raman nor infrared", "gruneisen_parameter": 1.1, "slope_cm-1_per_GPa": 1.9, "kinetic_energy_and_motion": "Ge 83%, Sc 17%"}, {"frequency_cm-1": 162, "symmetry": "E1u", "allowed_in": "infrared", "gruneisen_parameter": 0.8, "slope_cm-1_per_GPa": 1.6, "kinetic_energy_and_motion": "Ge 65%, Sc 35%"}, {"frequency_cm-1": 166, "symmetry": "E2u", "allowed_in": "neither Raman nor infrared", "gruneisen_parameter": 2.0, "slope_cm-1_per_GPa": 3.7, "kinetic_energy_and_motion": "Sc 99%"}, {"frequency_cm-1": 170, "symmetry": "A1g", "allowed_in": "Raman", "gruneisen_parameter": 1.07, "slope_cm-1_per_GPa": 2.0, "kinetic_energy_and_motion": "Ge 88%"}, {"frequency_cm-1": 178, "symmetry": "B2u", "allowed_in": "neither Raman nor infrared", "gruneisen_parameter": 1.12, "slope_cm-1_per_GPa": 2.2, "kinetic_energy_and_motion": "Ge 74%, Sc 26%"}, {"frequency_cm-1": 189, "symmetry": "E2g", "allowed_in": "Raman", "gruneisen_parameter": 1.28, "slope_cm-1_per_GPa": 2.7, "kinetic_energy_and_motion": "Ge 81%, Sc 19%"}, {"frequency_cm-1": 190, "symmetry": "B1g", "allowed_in": "neither Raman nor infrared", "gruneisen_parameter": 1.53, "slope_cm-1_per_GPa": 3.3, "kinetic_energy_and_motion": "Sc 100%"}, {"frequency_cm-1": 191, "symmetry": "B2g", "allowed_in": "neither Raman nor infrared", "gruneisen_parameter": 2.16, "slope_cm-1_per_GPa": 4.6, "kinetic_energy_and_motion": "Sc 100%"}, {"frequency_cm-1": 197, "symmetry": "E1u", "allowed_in": "infrared", "gruneisen_parameter": 1.24, "slope_cm-1_per_GPa": 2.8, "kinetic_energy_and_motion": "Sc 70%, Ge 30%"}, {"frequency_cm-1": 201, "symmetry": "E2u", "allowed_in": "neither Raman nor infrared", "gruneisen_parameter": 1.68, "slope_cm-1_per_GPa": 3.8, "kinetic_energy_and_motion": "Sc 96%; stretches Sc–Ge"}, {"frequency_cm-1": 212, "symmetry": "E1g", "allowed_in": "Raman", "gruneisen_parameter": 1.81, "slope_cm-1_per_GPa": 4.3, "kinetic_energy_and_motion": "Sc 68%, Ge 32%; stretches Sc–Ge"}, {"frequency_cm-1": 213, "symmetry": "A2u", "allowed_in": "infrared", "gruneisen_parameter": 1.51, "slope_cm-1_per_GPa": 3.6, "kinetic_energy_and_motion": "Sc 79%, Ge 21%"}, {"frequency_cm-1": 229, "symmetry": "E2g", "allowed_in": "Raman", "gruneisen_parameter": 1.57, "slope_cm-1_per_GPa": 4.0, "kinetic_energy_and_motion": "Sc 74%, Ge 26%; stretches Sc–Ge"}, {"frequency_cm-1": 230, "symmetry": "B1u", "allowed_in": "neither Raman nor infrared", "gruneisen_parameter": 1.52, "slope_cm-1_per_GPa": 3.9, "kinetic_energy_and_motion": "Sc 84%, Ge 16%"}, {"frequency_cm-1": 237, "symmetry": "E1u", "allowed_in": "infrared", "gruneisen_parameter": 1.84, "slope_cm-1_per_GPa": 4.9, "kinetic_energy_and_motion": "Sc 65%, Ge 35%; stretches Sc–Ge"}, {"frequency_cm-1": 239, "symmetry": "A1g", "allowed_in": "Raman", "gruneisen_parameter": 1.5, "slope_cm-1_per_GPa": 4.0, "kinetic_energy_and_motion": "Sc 88%"}, {"frequency_cm-1": 248, "symmetry": "B2u", "allowed_in": "neither Raman nor infrared", "gruneisen_parameter": 1.55, "slope_cm-1_per_GPa": 4.3, "kinetic_energy_and_motion": "Sc 74%, Ge 26%; stretches Sc–Ge"}, {"frequency_cm-1": 254, "symmetry": "A2g", "allowed_in": "neither Raman nor infrared", "gruneisen_parameter": 1.28, "slope_cm-1_per_GPa": 3.7, "kinetic_energy_and_motion": "Sc 85%"}, {"frequency_cm-1": 270, "symmetry": "E1u", "allowed_in": "infrared", "gruneisen_parameter": 1.36, "slope_cm-1_per_GPa": 4.1, "kinetic_energy_and_motion": "Sc 80%, Ge 20%; stretches Sc–Ge"}, {"frequency_cm-1": 277, "symmetry": "E2g", "allowed_in": "Raman", "gruneisen_parameter": 1.38, "slope_cm-1_per_GPa": 4.3, "kinetic_energy_and_motion": "Sc 86%; stretches Sc–Ge"}, {"frequency_cm-1": 301, "symmetry": "B1u", "allowed_in": "neither Raman nor infrared", "gruneisen_parameter": 1.34, "slope_cm-1_per_GPa": 4.5, "kinetic_energy_and_motion": "Sc 99%"}, {"frequency_cm-1": 308, "symmetry": "A2g", "allowed_in": "neither Raman nor infrared", "gruneisen_parameter": 1.44, "slope_cm-1_per_GPa": 5.0, "kinetic_energy_and_motion": "Sc 93%; stretches Sc–Ge"}], "bulk_modulus_GPa": 89, "percent_change_of_axes_for_1_percent_of_volume": {"a": 0.28, "c": 0.45}}, "ground_state": {"method": "r²SCAN", "program": "dft", "energy_above_hull_meV_per_atom": 0, "magnetic_order": "none"}, "notes_on_the_results": {"notes": ["If it's really a metal, free electrons largely hide the infrared lines.", "A separate calculation of its harmonic spectrum, by frozen waves, found no imaginary mode at its own wavevectors."]}, "run_times": {"this_property": ["r²SCAN relaxation in a fixed cell, 5 runs (16 atoms, 441 k-points): from 17 s (2 steps) to 26 s (3 steps) on 16 vCPUs, summing to 1.7 min.", "r²SCAN DFPT Γ-point phonons with their ground state, 3 runs (16 atoms, 441 k-points): 19 to 28 min each on 16 vCPUs, summing to 72 min.", "Together these used 20 vCPU-hours."]}}